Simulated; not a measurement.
{"formula": "La2Co2GaC", "space_group": "Immm", "property": "magnetic ground state among collinear orders", "method": {"name": "r²SCAN", "program": "dft", "known_error": "On metals of V to Ni other than oxides and halides in our tests, it told rightly whether a magnet has a net moment or is an antiferromagnet in 82 of 96, made strong magnets' net moments 14% too large on average, and gave moments to 13 of 22 that have no magnetic order. Its competing phases and elements may have used any of our builds. Put on one zero, their energies agreed within 0.13 meV per atom in nine of ten, but about one magnetic run in fifty ended in another state."}, "notes": ["The moments are spins alone, and a site's is that within a sphere whose radius is about 0.4 of its atom's shortest bond.", "Plain r²SCAN's moments in the antiferromagnetic metals that we tested were about right where the measured ones are large, but 1 to 2 μB too high where those are about 2 μB or less. Plain r²SCAN also gives moments, small or large, to many metals that have no magnetic order."], "caution": "Some of these results are doubtful; see the notes after them.", "values": {"magnetic_order": "antiferromagnetic", "kind_of_order_is_decided_in_this_method": true, "net_moment_μB_per_formula_unit": 0.0, "site_moments_μB": {"Co": [0.74, -0.74]}, "list_of_orders": [{"order": "the ground state's order (spins opposed in none of the Co–Co pairs at 2.50 Å, all at 3.51 Å and all at 4.19 Å)", "energy_meV_per_magnetic_atom": -9.4}, {"order": "spins opposed in none of the Co–Co pairs at 2.50 Å, all at 3.51 Å and none at 4.19 Å", "energy_meV_per_magnetic_atom": -3.7}, {"order": "no moments", "energy_meV_per_magnetic_atom": 0}]}, "structure": {"cell": {"a": 4.203, "b": 6.006, "c": 8.989}, "sites": [["La", "4i", 0, 0, 0.31], ["Co", "4g", 0, 0.2053, 0], ["Ga", "2b", 0, 0.5, 0.5], ["C", "2d", 0.5, 0, 0.5]], "relaxed_in": "r²SCAN", "starting_structure": "a calculated one, made by putting other elements into a structure from the Materials Project or the Crystallography Open Database and relaxing it with the learned potential PET-OMat"}, "ground_state": {"method": "r²SCAN", "program": "dft", "energy_above_hull_meV_per_atom": 0}, "notes_on_the_results": {"notes": ["By their coarse meshes of k-points, the list's energies can be several meV off.", "Spins are parallel out to 2.47 Å, and opposed in all of the Co–Co pairs at 3.54 Å and in all at 4.20 Å. The spins form (110) layers 1.4 to 2.0 Å apart, two up and two down. DFT often gives a metal weak moments that the real one lacks, so this one's may not be real.", "This is the lowest state found from 12 collinear starts. The list's distances and energies, per Co, are from rougher runs with fewer k-points, on the structure relaxed from parallel spins. With the two compared states relaxed and with the full k-points, this state lies 13.5 meV per Co below the state without moments."]}}